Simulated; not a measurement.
{"formula": "FeAl3Si2", "space_group": "Pbcn", "property": "a calculation that gave no result", "of": {"calculation": "a core-hole calculation", "settings": {"element": "Si", "functional": "hse06"}}, "method": {"name": "a core-hole calculation in HSE06, for the crystal as relaxed in r²SCAN", "program": "dft"}, "notes": ["The remaining notes are on the crystal's structure and ground state.", "r²SCAN puts the magnetic metals Cr, Fe and Co too low in energy beside many of their compounds, so one that has been made can seem unstable, most of all where that element is among its competing phases."], "structure": {"cell": {"a": 6.022, "b": 6.025, "c": 9.408}, "sites": [["Fe", "4c", 0, 0.0118, 0.25], ["Al", "4a", 0, 0, 0], ["Al", "8d", 0.1397, 0.3675, 0.1366], ["Si", "8d", 0.1636, 0.3275, 0.8451]], "relaxed_in": "r²SCAN", "starting_structure": "a calculated one from the Materials Project"}, "ground_state": {"method": "r²SCAN", "program": "dft", "energy_above_hull_meV_per_atom": 16, "magnetic_order": "none"}, "notes_on_the_results": {"notes": ["The DFT code gave no binding energy, since with the hole the supercell's moments or occupations changed by more than it allows for a hole."]}, "run_times": {"this_calculation": ["HSE06 single point (24 atoms, 64 k-points): 5.1 min on 16 vCPUs (AMD EPYC).", "HSE06 ΔSCF core-level binding energy from a ground state and a spin-polarised core-hole run, with its final state rejected (48 atoms, 32 k-points): 3.8 h on 32 vCPUs (Intel Xeon).", "Together these used 122 vCPU-hours."]}}